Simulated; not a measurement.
{"formula": "NbNiAs", "space_group": "Pnma", "property": "surface energy and work function", "of": {"face": "(2 1 0)", "termination": "As, with Nb at 0.27 Å beneath it as cut"}, "method": {"name": "r²SCAN on a slab", "program": "dft", "known_error": "In our r²SCAN tests, work functions were 0.2 eV too low on average and up to 0.7 (37 faces of 16 crystals), and five elements' mean surface energies within 21% of measurement; compounds' are untested."}, "notes": ["The slab has no spin, so any moment that Ni would take up at the face is left out.", "The surface stress is rough: in our test on one face of a metal, it went from 0.8 to 1.9 N/m with the mesh and the thickness.", "The cut breaks 17.0 Nb–Ni (2.82 to 2.88 Å), 11.3 Nb–As (2.70 to 2.72 Å), 11.3 Ni–As (2.34 to 2.36 Å) and 8.5 Nb–Nb (3.02 to 3.40 Å) bonds per nm², for the two new faces together.", "The slab is bare and stoichiometric. A learned potential (PET-OMat) chose its cut and starting positions, from which r²SCAN relaxed it. A reconstruction may have been missed, and no other thickness was tried."], "values": {"surface_energy_J_per_m2": 1.49, "work_function_eV": 4.41, "tensile_surface_stress_averaged_over_directions_N_per_m": 3.3, "outer_atoms_move_out_from_slab_middle_A": {"As": 0.09}}, "structure": {"cell": {"a": 6.315, "b": 3.699, "c": 7.259}, "sites": [["Nb", "4c", 0.0166, 0.25, 0.1636], ["Ni", "4c", 0.1613, 0.25, 0.5749], ["As", "4c", 0.2902, 0.25, 0.8813]], "relaxed_in": "r²SCAN", "starting_structure": "a calculated one from the Materials Project", "slab": {"atoms": 60, "thickness_A": 12.0, "surface_cell": {"a": 7.26, "b": 9.73, "gamma": 90.0}}}, "ground_state": {"method": "r²SCAN", "program": "dft", "energy_above_hull_meV_per_atom": 0, "magnetic_order": "none"}, "run_times": {"this_property": ["The learned potential PET-OMat, first guess at the structure, which DFT may not use (12 atoms): 13 s on 4 vCPUs (AMD EPYC).", "The learned potential PET-OMat, screening and relaxations of candidate slabs, 3 runs (at most 112 atoms): from 63 s (1 face) to 4.2 min (14 faces) on 16 vCPUs (AMD EPYC), summing to 6.5 min.", "r²SCAN relaxation in a fixed cell, 3 runs (cell with vacuum): from 41 s (24 atoms, 60 k-points, 5 steps) to 1.8 min (60 atoms, 20 k-points, 6 steps) on 16 vCPUs (AMD EPYC), summing to 3.9 min.", "r²SCAN single point (60 atoms, 48 k-points, cell with vacuum): 5 s on one H100 GPU.", "r²SCAN single point, 5 runs: from 18 s (12 atoms, 1,215 k-points) to 72 s (48 atoms, 64 k-points, cell with vacuum) on 16 vCPUs, summing to 3.3 min.", "Together these used 3.6 vCPU-hours and 5 s of an H100.", "These runs were for 3 cuts of its faces together."]}}